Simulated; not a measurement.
{"formula": "La5SnBi2", "space_group": "Pbam", "property": "Bader charges", "method": {"name": "r²SCAN+rVV10, with Bader's analysis of the density", "program": "our DFT code", "known_error": "In our tests on over 100 crystals, our DFT code's and VASP's mean charges of an element differed by 0.01 e in the median, and by about 0.3 e at most, in perchlorates, where our DFT code's match a calculation with all the electrons."}, "notes": ["Sites are numbered by element in the order of the structure's list, and are given only where an element's atoms differ by 0.05 e or more.", "A Bader charge is not an oxidation state: in a salt it's usually smaller, and in an alloy it also counts how the atoms share the space.", "Our own script averages the atoms' charges, and gives any maximum of the density on a bond between two like atoms of a non-metal or metalloid to those atoms.", "Electrons between the atoms, as in an electride, count as an atom's unless the density has a maximum there.", "The values leave out spin–orbit coupling."], "caution": "The crystal's structure or ground state is in some doubt; see the notes after the results.", "values": {"mean_charges_e": {"La": 1.08, "Sn": -1.9, "Bi": -1.75}, "charges_of_unlike_sites_e": {"La1": 0.69, "La2": 1.26, "La3": 1.09}, "mean_basin_volumes_Å3": {"La": 28.4, "Sn": 44.0, "Bi": 44.7}}, "structure": {"cell": {"a": 8.672, "b": 13.212, "c": 4.806}, "sites": [["La", "2a", 0, 0, 0], ["La", "4g", 0.1478, 0.2854, 0], ["La", "4h", 0.2162, 0.5664, 0.5], ["Sn", "2c", 0, 0.5, 0], ["Bi", "4h", 0.0841, 0.8242, 0.5]], "relaxed_in": "r²SCAN+rVV10", "starting_structure": "a calculated one from the Alexandria database"}, "ground_state": {"method": "r²SCAN+rVV10", "program": "our DFT code", "energy_above_hull_meV_per_atom": 45, "magnetic_order": "antiferromagnetic", "kind_of_order_is_decided_in_this_method": false}, "notes_on_the_results": {"notes": ["The remaining notes are on the crystal's structure and ground state.", "The magnetic order is undecided, since the lowest states are too close to rank with confidence. DFT often gives a metal weak moments that the real one lacks, so this one's may not be real.", "In its magnetic order, a distortion shifts atoms by up to 0.01 Å, which is averaged out in the structure that is given."]}, "run_times": {"this_property": ["Our DFT code, r²SCAN+rVV10 single point with Bader charges (32 atoms, 84 k-points, spin-polarised): 27 min on 16 vCPUs (Intel Xeon)."]}}